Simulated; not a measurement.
{"formula": "HoGa2", "space_group": "P6/mmm", "property": "surface energy and work function", "of": {"face": "(1 0 -1 0)", "termination": "Ga, with Ho at 1.20 Å beneath it as cut"}, "method": {"name": "r²SCAN on a slab", "program": "our DFT code", "known_error": "In our r²SCAN tests, work functions were 0.2 eV too low on average and up to 0.7 (37 faces of 16 crystals), and five elements' mean surface energies within 21% of measurement; compounds' are untested."}, "notes": ["The surface stress is rough: in our test on one face of a metal, it went from 0.8 to 1.9 N/m with the mesh and the thickness.", "The cut breaks 23.6 Ho–Ga (3.15 Å) and 11.8 Ga–Ga (2.40 Å) bonds per nm², for the two new faces together.", "The slab is bare and stoichiometric. A learned potential (PET-OMat) chose its cut and starting positions, from which r²SCAN relaxed it, with its middle held. A reconstruction may have been missed, and no other thickness was tried.", "The remaining notes are on the crystal's structure and ground state.", "Ho is calculated as trivalent, with its 4f electrons held in the core, so their moment and levels are left out. Its PAW file is pslibrary's, regenerated with an added f projector that was set by agreement with VASP."], "caution": "The crystal's structure or ground state is in some doubt; see the notes after the results.", "values": {"surface_energy_J_per_m2": 1.64, "work_function_eV": 4.84, "tensile_surface_stress_averaged_over_directions_N_per_m": 3.1, "outer_atoms_move_out_from_slab_middle_A": {"Ga": 0.16}}, "structure": {"cell": {"a": 4.16, "c": 4.078}, "sites": [["Ho", "1a", 0, 0, 0], ["Ga", "2d", "1/3", "2/3", 0.5]], "relaxed_in": "r²SCAN", "starting_structure": "a measured one from the Crystallography Open Database", "slab": {"atoms": 12, "thickness_A": 14.4, "surface_cell": {"a": 4.08, "b": 4.16, "gamma": 90.0}}}, "ground_state": {"method": "r²SCAN", "program": "our DFT code", "energy_above_hull_meV_per_atom": 0, "magnetic_order_without_4f_moments": "none"}, "notes_on_the_results": {"notes": ["Another cut of this face gives 1.53 J/m².", "The remaining notes are on the crystal's structure and ground state.", "Learned potentials relaxed some other structures of this formula and put them higher, and DFT didn't calculate them, so one may still be lower."]}, "run_times": {"this_property": ["The learned potential PET-OMat, first guess at the structure, which DFT may not use (3 atoms): 7 s on 4 vCPUs (AMD EPYC).", "The learned potential PET-OMat, screening and relaxations of candidate slabs, 3 runs (at most 112 atoms): from 19 s (1 face) to 2.2 min (12 faces) on 16 vCPUs, summing to 3.1 min.", "Our DFT code, r²SCAN relaxation in a fixed cell (18 atoms, 81 k-points, cell with vacuum, 5 steps): 1.7 min on 4 vCPUs (Intel Xeon 6975P-C).", "Our DFT code, r²SCAN relaxation in a fixed cell, 3 runs (cell with vacuum): from 11 s (12 atoms, 81 k-points, 4 steps) to 42 s (24 atoms, 45 k-points, 6 steps) on 16 vCPUs (Intel Xeon), summing to 67 s.", "Our DFT code, r²SCAN single point, 6 runs: from 9 s (3 atoms, 2,704 k-points) to 77 s (6 atoms, 1,638 k-points) on 4 vCPUs, summing to 5.1 min.", "Our DFT code, r²SCAN single point, 2 runs (cell with vacuum): 18 s (12 atoms, 182 k-points) and 49 s (24 atoms, 91 k-points) on 16 vCPUs (Intel Xeon).", "Together these used 1.9 vCPU-hours.", "These runs were for 4 cuts of its faces together."]}}